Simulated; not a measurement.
{"formula": "RuP4", "space_group": "P-1", "property": "an insulator's optical gap, which is its quasiparticle gap less the exciton's binding", "method": {"name": "G₀W₀ with the Wannier–Mott model, starting from the crystal as relaxed in r²SCAN", "program": "dft", "as_run": ["Optical gap by G₀W₀, with the Wannier–Mott model in place of the Bethe–Salpeter equation, in the DFT code, from r²SCAN's states on its structure from r²SCAN. Spin–orbit coupling, phonons and the ions' screening are left out."], "by_quantity": ["optical gap: G₀W₀ and the Wannier–Mott model, for the lowest exciton, which may be dark or indirect; estimated for the indirect exciton, with the direct one at 1.79 eV, and with the binding by the Wannier–Mott model"], "in_general": "The lowest singlet exciton's binding energy is taken off G₀W₀'s gap from r²SCAN, which copper can make 1 eV too low. Spin–orbit coupling, phonons and the ions' screening are left out. The result missed 45 measured optical gaps above 3 eV by 0.4 eV on average, against HSE06's 0.8. It was 0.3 eV too high in d⁰ and f⁰ oxides under 5 eV, probably partly because our basis is incomplete, and averaged 0.3 too low above 5 eV. The DFT code calculates the quasiparticle levels and solves the equation. Our own scripts extrapolate both in k-points and basis, subtract the binding from the gap, and use the Wannier–Mott formula for an exciton that is too wide.", "caveats": ["No parameter was fitted to measurement, but r²SCAN is G₀W₀'s usual start here because it came nearest to measured gaps in tests, which may have included this crystal."]}, "notes": ["Optical gap by G₀W₀, with the Wannier–Mott model in place of the Bethe–Salpeter equation, in the DFT code, from r²SCAN's states on its structure from r²SCAN. Spin–orbit coupling, phonons and the ions' screening are left out."], "values": {"optical_gap_by_G₀W₀_and_the_Wannier–Mott_model_in_eV": "1.61 (estimated for the indirect exciton, with the direct one at 1.79 eV, and with the binding by the Wannier–Mott model)", "energy_of_the_lowest_direct_exciton_by_G₀W₀_and_the_Wannier–Mott_model_in_eV": 1.79, "excess_of_the_least_direct_gap_over_the_band_gap_by_G₀W₀_before_the_exciton_in_eV": 0.18, "binding_energy_of_the_exciton_that_the_optical_gap_counts_in_eV": "0.02 (by the Wannier–Mott model)", "band_gap_by_G₀W₀_before_the_exciton_in_eV": 1.63, "is_found_to_have_a_dark_or_weak_lowest_exciton_with_no_bright_line_within_0.4_eV_(counted_as_no_if_its_brightness_isn't_calculated)": false}, "structure": {"cell": {"a": 4.732, "b": 7.17, "c": 7.548, "alpha": 111.1, "beta": 90.37, "gamma": 100.52}, "sites": [["Ru", "1a", 0, 0, 0], ["Ru", "2i", 0.0587, 0.6265, 0.3291], ["P", "2i", 0.1787, 0.1616, 0.7849], ["P", "2i", 0.2059, 0.7042, 0.8759], ["P", "2i", 0.273, 0.4272, 0.4508], ["P", "2i", 0.3409, 0.914, 0.5625], ["P", "2i", 0.3912, 0.1691, 0.2316], ["P", "2i", 0.4016, 0.6317, 0.0993]], "relaxed_in": "r²SCAN", "starting_structure": "a measured one from the Crystallography Open Database"}, "notes_on_the_results": {"notes": ["Band gap by G₀W₀: 1.63 eV, indirect, from a point near k = (−0.23, 0.37, 0.23) to a point near k = (−0.18, 0.06, 0.36). At their nearest, the two edges' k-points lie 0.28 Å⁻¹ apart. The least direct gap is 1.81 eV, at a point near k = (−0.22, 0.29, 0.22). Here k is in the reciprocal axes of the conventional cell.", "The bands' curvature at r²SCAN's least direct gap suggests an exciton with a radius of 26 Å, too wide for the equation's k-meshes, so the equation wasn't tried. The Wannier–Mott model stands in, with r²SCAN's masses and an electronic permittivity of 15.37 by perturbation theory. It gives a binding energy of 0.02 eV. The exciton's brightness isn't calculated.", "Optical gap: 1.61 eV, with a numerical error of about 0.07 eV. That is an estimate of the indirect exciton's energy. Only the direct exciton is calculated, which lies at 1.79 eV, and the indirect one is taken to be bound as strongly. Light makes an indirect exciton only with a phonon, so absorption begins weakly."], "on_the_method": {"caveats": ["The bands' curvature at r²SCAN's least direct gap suggests an exciton with a radius of 26 Å, too wide for the equation's k-meshes, so the equation wasn't tried. The Wannier–Mott model stands in, with r²SCAN's masses and an electronic permittivity of 15.37 by perturbation theory. It gives a binding energy of 0.02 eV.", "Optical gap: 1.61 eV, with a numerical error of about 0.07 eV. That is an estimate of the indirect exciton's energy."], "uncertainty_of_the_calculation": {"optical gap": "0.07 eV"}}}, "run_times": {"this_calculation": ["G₀W₀@r²SCAN quasiparticle energies with their ground state, 4 runs (15 atoms): from 11 s (2 k-points, 586 bands, 100 eV screening cutoff) to 26 s (12 k-points, 586 bands, 100 eV screening cutoff) on 4 vCPUs (AMD EPYC), summing to 78 s.", "G₀W₀@r²SCAN quasiparticle energies with their ground state, 2 runs (15 atoms): 21 s (2 k-points, 2,283 bands, 260 eV screening cutoff) and 38 s (32 k-points, 586 bands, 100 eV screening cutoff) on 16 vCPUs.", "r²SCAN single point with band energies (15 atoms, 45 k-points, bands at 16 k-points): 7 s on 4 vCPUs (AMD EPYC).", "r²SCAN single point with band energies, 2 runs (15 atoms, 180 k-points): 11 s (bands at 1 k-point) and 14 s (bands at 53 k-points) on 16 vCPUs (Intel Xeon).", "r²SCAN DFPT permittivity and Born charges with their ground state (15 atoms, 96 k-points, 96-point k-mesh for the field's response in a reduced basis, 600-point k-mesh for the sum of the electric susceptibility): 88 s on 16 vCPUs (AMD EPYC).", "Together these used 52 vCPU-minutes."]}}